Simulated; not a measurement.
{"formula": "Tl3MnSn2Te6", "space_group": "C2/m", "property": "magnetic ground state among collinear orders", "method": {"name": "r²SCAN+rVV10", "program": "dft", "known_error": "On metals of V to Ni other than oxides and halides in our tests, it told rightly whether a magnet has a net moment or is an antiferromagnet in 82 of 96, made strong magnets' net moments 14% too large on average, and gave moments to 13 of 22 that have no magnetic order. Its competing phases and elements may have used any of our builds. Put on one zero, their energies agreed within 0.13 meV per atom in nine of ten, but about one magnetic run in fifty ended in another state."}, "notes": ["The moments are spins alone, and a site's is that within a sphere whose radius is about 0.4 of its atom's shortest bond.", "A label such as Te1 counts that element's sites, in the structure's order.", "The values with spin–orbit coupling rest on a further run, with no atom moved and the spins started along c. All the others leave it out.", "Moments that are too large can reverse the polarisation's sign, as they do in iron.", "In our tests, without rVV10, r²SCAN made most magnetic metals' net moments too large, a few by over half. A weak moment can be several times too large, and even a large one may not be real."], "caution": "Some of these results are doubtful; see the notes after them.", "structure": {"cell": {"a": 7.495, "b": 12.936, "c": 8.036, "beta": 108.09}, "sites": [["Tl", "2a", 0, 0, 0], ["Tl", "4g", 0, 0.3233, 0], ["Mn", "2d", 0, 0.5, 0.5], ["Sn", "4h", 0, 0.1643, 0.5], ["Te", "4i", 0.2564, 0, 0.7199], ["Te", "8j", 0.2286, 0.3417, 0.7132]], "relaxed_in": "r²SCAN+rVV10", "starting_structure": "a calculated one from the Alexandria database"}, "values": {"magnetic_order": "ferromagnetic", "kind_of_order_is_decided_in_this_method": true, "net_moment_μB_per_formula_unit": 3.92, "magnetisation_T": 0.12, "site_moments_μB": {"Mn": 4.27, "Te1": -0.05, "Te2": -0.05}, "spin_polarisation_at_fermi_level_percent": -8, "with_spin_orbit": {"sizes_of_spin_moments_μB": {"Mn": 4.28}, "net_spin_moment_μB_per_formula_unit": 4.11}, "without_it_on_the_same_k_points": {"sizes_of_spin_moments_μB": {"Mn": 4.28}, "net_spin_moment_μB_per_formula_unit": 4.12}, "list_of_orders": [{"order": "parallel spins", "energy_meV_per_magnetic_atom": 0}, {"order": "spins opposed in none of the Mn–Mn pairs at 7.48 Å and half at 8.04 Å", "energy_meV_per_magnetic_atom": 25}, {"order": "spins opposed in half of the Mn–Mn pairs at 7.48 Å and all at 8.04 Å", "energy_meV_per_magnetic_atom": 35}, {"order": "spins opposed in none of the Mn–Mn pairs at 7.48 Å and all at 8.04 Å", "energy_meV_per_magnetic_atom": 36}, {"order": "spins opposed in all of the Mn–Mn pairs at 7.48 Å and all at 8.04 Å", "energy_meV_per_magnetic_atom": 38}]}, "ground_state": {"method": "r²SCAN+rVV10", "program": "dft", "energy_above_hull_meV_per_atom": 28}, "notes_on_the_results": {"notes": ["By their coarse meshes of k-points, the list's energies can be several meV off.", "The polarisation is averaged over about 0.1 eV, and is negative since it favours the minority spin.", "This is the lowest state found from seven collinear starts. The list's distances and energies, per Mn, are from rougher runs with fewer k-points, on the structure relaxed from parallel spins. With the two compared states relaxed and with the full k-points, the best other state (spins opposed in none of the pairs at 7.48 Å and all at 8.04 Å) lies 25 meV per Mn higher. The list leaves out further states, from +45 up."]}}